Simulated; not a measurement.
{"material": "Ba₀.₅Sr₀.₅HfO₃/LaYO₃ on LaYO₃(001)", "family": "junctions of perovskite oxides", "design": {"substrate": "LaYO3", "face": "001", "first": "Ba0.5Sr0.5HfO3", "second": "LaYO3"}, "junction": "Ba₀.₅Sr₀.₅HfO₃/LaYO₃ on LaYO₃(001)", "structure": "perovskite", "substrate": "LaYO₃", "face": "(001)", "method": {"program": "dft", "version": "0.2.0 for most permittivities and relaxations of superlattices", "settings": "PAW at 520 eV. Each layer is relaxed in r²SCAN as a strained bulk crystal. Its band edges are those of a dielectric-dependent hybrid, which is PBE0 with its share of exact exchange set once to the inverse of the layer's electronic permittivity in r²SCAN. r²SCAN adds the shifts from a finer k-mesh and from spin–orbit coupling. The potentials at the atoms of an r²SCAN superlattice line up the two layers, whose middles are held while the interfaces relax, and the barriers are the mean of its two interfaces'."}, "check_against_measurements": {"summary": "The barrier for holes was compared with five measured junctions (Schafranek et al., 2011; Treske et al., 2015; Baniecki et al., 2017; Kim et al., 2019; Hoffmann et al., 2026), which are too few for a verdict. Two of the five are photoemission values that their authors think 0.3 and 0.4 eV too small, and two more junctions were left out since laboratories disagree. Its mean error was 0.58 eV in a value, more than the measured values' mean size of 0.34 eV, and 0.43 eV in a change between two junctions, which beats predicting no change (0.73 eV) only through one of the five. Two barriers calculated as 1.1 eV were measured as 0.16 and 0.30 eV, and one calculated as −0.54 eV as 0.15 eV. HSE06, which hadn't been chosen beforehand, did better on the same five, with 0.37 eV in a value and 0.16 eV in a change. The barrier for electrons did worse than predicting no change, with a mean error of 1.2 eV on six junctions, whose values were derived from valence offsets and gaps, or from tunnelling fits that their authors call underestimates (Kim et al., 2017 and 2019; Cho et al., 2021). Alloys and the gaps are unchecked.", "properties": {"barrier for holes": {"bar": "missed, with too few cases, an error in a change of 0.43 eV, against a bar of 0.35 and 0.73 for predicting no change, and an error in a value of 0.58 eV, against a bar of 0.17", "least_change_taken_as_resolved": "0.75 eV"}}, "failed": {"barrier for electrons": "an error in a change of 0.83 eV, against a bar of 0.13 and 0.27 for predicting no change"}}, "warnings": "An alloy is one small ordered cell, the interfaces are undoped, and the atoms don't vibrate. Whether a layer could be grown, or would relax its strain, separate or take another structure, is untested. Each bulk layer keeps a centre of inversion, so a ferroelectric is calculated unpolarised. The superlattice's free planes can polarise. In five junctions with a titanate, barring their moves in the plane changed the r²SCAN line-up by up to 0.05 eV. Relaxed in the DFT code's r²SCAN, eleven alloys' lattice constants lay from 0.1% below to 0.8% above the interpolated ones, so an alloy's strains can be out by that much. Two B cations in equal amounts are in rock-salt order, whose gap may be far from a random alloy's. The layers share an AO plane at one interface and a BO₂ plane at the other, and the barriers are the mean of the two. Those planes leave no charge even where the cations' valences differ, so any electron gas is left out.", "definitions": "The barrier for electrons is the second layer's conduction edge less the first's, and that for holes is the first's valence edge less the second's. Of the four methods, the last is the result, and the only one that the check against measurements speaks of. The substrate only sets the lattice in the plane. Strain is positive under tension, against a lattice that in an alloy is interpolated linearly between calculated ones.", "barriers_from_the_first_layer_into_the_second_eV": {"r²SCAN": {"electrons": 0.892, "holes": -0.195}, "HSE06": {"electrons": 1.192, "holes": -0.188}, "dielectric-dependent hybrid": {"electrons": 1.182, "holes": -0.215}, "that hybrid with spin–orbit coupling": {"electrons": 1.238, "holes": -0.225}}, "calculated_alignment": "staggered (type II)", "layers": [{"material": "Ba₀.₅Sr₀.₅HfO₃", "is_an_ordered_model_of_an_alloy": true, "strains_along_the_cell_vectors_in_the_plane_percent": [2.67, 2.67], "principal_strains_in_the_plane_percent": [2.67, 2.67], "strain_along_the_growth_percent": -1.34, "mean_bonds_A": {"Hf–O": 2.108}, "mean_B_O_B_angles_degrees": {"in the plane": 171.2, "across the plane": 162.8}, "electronic_permittivity_r2scan": 4.2, "share_of_exact_exchange": 0.238, "orbitals_of_the_edges_r2scan": {"valence": {"O 2p": 0.995}, "conduction": {"O 2p": 0.017, "Hf 5d": 0.98}}, "gap_eV": {"r²SCAN": 4.235, "HSE06": 5.243, "dielectric-dependent hybrid": 5.887, "that hybrid with spin–orbit coupling": 5.843}, "structure_before_relaxing_A": {"symbols": ["O", "O", "O", "O", "O", "O", "O", "O", "O", "O", "O", "O", "Hf", "Hf", "Hf", "Hf", "Ba", "Sr", "Ba", "Sr"], "cell": [[6.0, 0.0, 0.0], [0.0, 6.0, 0.0], [0.0, 0.0, 8.134403]], "positions": [[1.35, 1.65, -0.203376], [4.35, 1.35, 0.203376], [1.65, 4.65, -0.203376], [4.65, 4.35, 0.203376], [0.299976, 0.0, 2.033601], [2.700024, 3.0, 2.033601], [1.35, 1.65, 4.270578], [4.35, 1.35, 3.863825], [1.65, 4.65, 4.270578], [4.65, 4.35, 3.863825], [-0.299976, 0.0, 6.100802], [3.299976, 3.0, 6.100802], [0.0, 0.0, 0.0], [3.0, 3.0, 0.0], [0.0, 0.0, 4.067201], [3.0, 3.0, 4.067201], [3.0, 0.0, 2.033601], [0.0, 3.0, 2.033601], [3.0, 0.0, 6.100802], [0.0, 3.0, 6.100802]]}, "structure_after_relaxing_A": {"symbols": ["O", "O", "O", "O", "O", "O", "O", "O", "O", "O", "O", "O", "Hf", "Hf", "Hf", "Hf", "Ba", "Sr", "Ba", "Sr"], "cell": [[6.0, 0.0, 0.0], [0.0, 6.0, 0.0], [0.0, 0.0, 8.153373]], "positions": [[1.439446, 1.560848, 7.885895], [4.475201, 1.475151, 0.032215], [1.524799, 4.524849, 8.121158], [4.560554, 4.439152, 0.267477], [0.203009, 0.226908, 2.038343], [2.730111, 2.840111, 2.038343], [1.439446, 1.560848, 4.344164], [4.475201, 1.475151, 4.044472], [1.524799, 4.524849, 4.108901], [4.560554, 4.439152, 3.809209], [5.796991, -0.226908, 6.11503], [3.269889, 3.159889, 6.11503], [-0.0, 0.0, -0.0], [3.0, 3.0, -0.0], [-0.0, 0.0, 4.076686], [3.0, 3.0, 4.076686], [3.007198, -0.008827, 2.038343], [0.033604, 2.950175, 2.038343], [2.992802, 0.008827, 6.11503], [-0.033604, 3.049825, 6.11503]]}}, {"material": "LaYO₃", "is_an_ordered_model_of_an_alloy": false, "strains_along_the_cell_vectors_in_the_plane_percent": [0.0, 0.0], "principal_strains_in_the_plane_percent": [0.0, 0.0], "strain_along_the_growth_percent": 0.22, "mean_bonds_A": {"Y–O": 2.265}, "mean_B_O_B_angles_degrees": {"in the plane": 140.8, "across the plane": 136.4}, "electronic_permittivity_r2scan": 4.25, "share_of_exact_exchange": 0.235, "orbitals_of_the_edges_r2scan": {"valence": {"O 2p": 0.931, "Y 4p": 0.007, "Y 4d": 0.006, "La 5p": 0.025, "La 5d": 0.017, "La 4f": 0.008}, "conduction": {"O 2p": 0.02, "Y 4d": 0.371, "La 5d": 0.129, "La 4f": 0.479}}, "gap_eV": {"r²SCAN": 4.931, "HSE06": 6.247, "dielectric-dependent hybrid": 6.854, "that hybrid with spin–orbit coupling": 6.857}, "structure_before_relaxing_A": {"symbols": ["O", "O", "O", "O", "O", "O", "O", "O", "O", "O", "O", "O", "Y", "Y", "Y", "Y", "La", "La", "La", "La"], "cell": [[6.0, 0.0, 0.0], [0.0, 6.0, 0.0], [0.0, 0.0, 8.486]], "positions": [[1.35, 1.65, -0.212132], [4.35, 1.35, 0.212132], [1.65, 4.65, -0.212132], [4.65, 4.35, 0.212132], [0.300025, 0.0, 2.1215], [2.699975, 3.0, 2.1215], [1.35, 1.65, 4.455132], [4.35, 1.35, 4.030868], [1.65, 4.65, 4.455132], [4.65, 4.35, 4.030868], [-0.300025, 0.0, 6.3645], [3.300025, 3.0, 6.3645], [0.0, 0.0, 0.0], [3.0, 3.0, 0.0], [0.0, 0.0, 4.243], [3.0, 3.0, 4.243], [3.0, 0.0, 2.1215], [0.0, 3.0, 2.1215], [3.0, 0.0, 6.3645], [0.0, 3.0, 6.3645]]}, "structure_after_relaxing_A": {"symbols": ["O", "O", "O", "O", "O", "O", "O", "O", "O", "O", "O", "O", "Y", "Y", "Y", "Y", "La", "La", "La", "La"], "cell": [[6.0, 0.0, 0.0], [0.0, 6.0, 0.0], [0.0, 0.0, 8.504661]], "positions": [[1.162047, 1.843733, 7.923066], [4.162047, 1.156267, 0.581595], [1.837953, 4.843733, 7.923066], [4.837953, 4.156267, 0.581595], [0.774697, 0.35111, 2.126165], [2.225303, 3.35111, 2.126165], [1.162047, 1.843733, 4.833925], [4.162047, 1.156267, 3.670736], [1.837953, 4.843733, 4.833925], [4.837953, 4.156267, 3.670736], [5.225303, -0.35111, 6.378496], [3.774697, 2.64889, 6.378496], [-0.0, 0.0, -0.0], [3.0, 3.0, -0.0], [0.0, -0.0, 4.25233], [3.0, 3.0, 4.25233], [3.077594, -0.268377, 2.126165], [-0.077594, 2.731623, 2.126165], [2.922406, 0.268377, 6.378496], [0.077594, 3.268377, 6.378496]]}}], "superlattice": {"thicknesses_A": {"Ba₀.₅Sr₀.₅HfO₃": 22.4, "LaYO₃": 27.6}, "atoms_held": [1, 3, 6, 8, 11, 14, 17, 20, 23, 26, 29, 31, 34, 36, 39, 42, 45, 48, 51, 53, 56, 59, 63, 66, 70, 73, 76, 79, 82, 85, 89, 92, 95, 98, 102, 105, 108, 111, 115, 118], "structure_before_relaxing_A": {"symbols": ["O", "O", "O", "O", "O", "O", "O", "O", "O", "O", "O", "O", "O", "O", "O", "O", "O", "O", "O", "O", "O", "O", "O", "O", "O", "O", "O", "O", "O", "O", "O", "O", "O", "Hf", "Hf", "Hf", "Hf", "Hf", "Hf", "Hf", "Hf", "Hf", "Hf", "Hf", "Ba", "Ba", "Ba", "Sr", "Sr", "Sr", "Ba", "Ba", "Sr", "Sr", "Sr", "O", "O", "O", "O", "O", "O", "O", "O", "O", "O", "O", "O", "O", "O", "O", "O", "O", "O", "O", "O", "O", "O", "O", "O", "O", "O", "O", "O", "O", "O", "O", "O", "O", "O", "O", "O", "O", "O", "O", "Y", "Y", "Y", "Y", "Y", "Y", "Y", "Y", "Y", "Y", "Y", "Y", "Y", "La", "La", "La", "La", "La", "La", "La", "La", "La", "La", "La", "La", "La"], "cell": [[6.0, 0.0, 0.0], [0.0, 6.0, 0.0], [0.0, 0.0, 50.061924]], "positions": [[1.439446, 1.560848, 49.794446], [1.439446, 1.560848, 7.885895], [1.439446, 1.560848, 16.039268], [4.475201, 1.475151, 8.185588], [4.475201, 1.475151, 16.338961], [1.524799, 4.524849, 50.029709], [1.524799, 4.524849, 8.121158], [1.524799, 4.524849, 16.274531], [4.560554, 4.439152, 8.42085], [4.560554, 4.439152, 16.574223], [0.203009, 0.226908, 2.038343], [0.203009, 0.226908, 10.191716], [0.203009, 0.226908, 18.345089], [2.730111, 2.840111, 2.038343], [2.730111, 2.840111, 10.191716], [2.730111, 2.840111, 18.345089], [1.439446, 1.560848, 4.344164], [1.439446, 1.560848, 12.497537], [1.439446, 1.560848, 20.65091], [4.475201, 1.475151, 4.044472], [4.475201, 1.475151, 12.197845], [4.475201, 1.475151, 20.351218], [1.524799, 4.524849, 4.108901], [1.524799, 4.524849, 12.262274], [1.524799, 4.524849, 20.415647], [4.560554, 4.439152, 3.809209], [4.560554, 4.439152, 11.962582], [4.560554, 4.439152, 20.115955], [5.796991, 5.773092, 6.11503], [5.796991, 5.773092, 14.268403], [3.269889, 3.159889, 6.11503], [3.269889, 3.159889, 14.268403], [3.269889, 3.159889, 22.421776], [0.0, 0.0, 0.0], [0.0, 0.0, 8.153373], [0.0, 0.0, 16.306746], [3.0, 3.0, 8.153373], [3.0, 3.0, 16.306746], [0.0, 0.0, 4.076686], [0.0, 0.0, 12.230059], [0.0, 0.0, 20.383432], [3.0, 3.0, 4.076686], [3.0, 3.0, 12.230059], [3.0, 3.0, 20.383432], [3.007198, 5.991173, 2.038343], [3.007198, 5.991173, 10.191716], [3.007198, 5.991173, 18.345089], [0.033604, 2.950175, 2.038343], [0.033604, 2.950175, 10.191716], [0.033604, 2.950175, 18.345089], [2.992802, 0.008827, 6.11503], [2.992802, 0.008827, 14.268403], [5.966396, 3.049825, 6.11503], [5.966396, 3.049825, 14.268403], [5.966396, 3.049825, 22.421776], [1.162047, 1.843733, 23.966346], [1.162047, 1.843733, 32.471007], [1.162047, 1.843733, 40.975668], [4.162047, 1.156267, 25.129536], [4.162047, 1.156267, 33.634197], [4.162047, 1.156267, 42.138858], [4.162047, 1.156267, 0.581595], [1.837953, 4.843733, 23.966346], [1.837953, 4.843733, 32.471007], [1.837953, 4.843733, 40.975668], [4.837953, 4.156267, 25.129536], [4.837953, 4.156267, 33.634197], [4.837953, 4.156267, 42.138858], [4.837953, 4.156267, 0.581595], [0.774697, 0.35111, 26.674106], [0.774697, 0.35111, 35.178767], [0.774697, 0.35111, 43.683428], [2.225303, 3.35111, 26.674106], [2.225303, 3.35111, 35.178767], [2.225303, 3.35111, 43.683428], [1.162047, 1.843733, 29.381866], [1.162047, 1.843733, 37.886527], [1.162047, 1.843733, 46.391188], [4.162047, 1.156267, 28.218677], [4.162047, 1.156267, 36.723338], [4.162047, 1.156267, 45.227999], [1.837953, 4.843733, 29.381866], [1.837953, 4.843733, 37.886527], [1.837953, 4.843733, 46.391188], [4.837953, 4.156267, 28.218677], [4.837953, 4.156267, 36.723338], [4.837953, 4.156267, 45.227999], [5.225303, 5.64889, 22.421776], [5.225303, 5.64889, 30.926437], [5.225303, 5.64889, 39.431098], [5.225303, 5.64889, 47.935759], [3.774697, 2.64889, 30.926437], [3.774697, 2.64889, 39.431098], [3.774697, 2.64889, 47.935759], [0.0, 0.0, 24.547941], [0.0, 0.0, 33.052602], [0.0, 0.0, 41.557263], [3.0, 3.0, 24.547941], [3.0, 3.0, 33.052602], [3.0, 3.0, 41.557263], [3.0, 3.0, 0.0], [0.0, 0.0, 28.800271], [0.0, 0.0, 37.304932], [0.0, 0.0, 45.809593], [3.0, 3.0, 28.800271], [3.0, 3.0, 37.304932], [3.0, 3.0, 45.809593], [3.077594, 5.731623, 26.674106], [3.077594, 5.731623, 35.178767], [3.077594, 5.731623, 43.683428], [5.922406, 2.731623, 26.674106], [5.922406, 2.731623, 35.178767], [5.922406, 2.731623, 43.683428], [2.922406, 0.268377, 22.421776], [2.922406, 0.268377, 30.926437], [2.922406, 0.268377, 39.431098], [2.922406, 0.268377, 47.935759], [0.077594, 3.268377, 30.926437], [0.077594, 3.268377, 39.431098], [0.077594, 3.268377, 47.935759]]}, "structure_after_relaxing_A": {"symbols": ["O", "O", "O", "O", "O", "O", "O", "O", "O", "O", "O", "O", "O", "O", "O", "O", "O", "O", "O", "O", "O", "O", "O", "O", "O", "O", "O", "O", "O", "O", "O", "O", "O", "Hf", "Hf", "Hf", "Hf", "Hf", "Hf", "Hf", "Hf", "Hf", "Hf", "Hf", "Ba", "Ba", "Ba", "Sr", "Sr", "Sr", "Ba", "Ba", "Sr", "Sr", "Sr", "O", "O", "O", "O", "O", "O", "O", "O", "O", "O", "O", "O", "O", "O", "O", "O", "O", "O", "O", "O", "O", "O", "O", "O", "O", "O", "O", "O", "O", "O", "O", "O", "O", "O", "O", "O", "O", "O", "O", "Y", "Y", "Y", "Y", "Y", "Y", "Y", "Y", "Y", "Y", "Y", "Y", "Y", "La", "La", "La", "La", "La", "La", "La", "La", "La", "La", "La", "La", "La"], "cell": [[6.0, 0.0, 0.0], [0.0, 6.0, 0.0], [0.0, 0.0, 50.061924]], "positions": [[1.224047, 1.632084, 49.523535], [1.439446, 1.560848, 7.885895], [1.458374, 1.529932, 16.062218], [4.475201, 1.475151, 8.185588], [4.501669, 1.497583, 16.40535], [1.717425, 4.79805, 49.550778], [1.524799, 4.524849, 8.121158], [1.492298, 4.485244, 16.200278], [4.560554, 4.439152, 8.42085], [4.534026, 4.450508, 16.56355], [0.277179, 0.167264, 1.997547], [0.203009, 0.226908, 10.191716], [0.293572, 0.085179, 18.351318], [2.602502, 2.921117, 2.078996], [2.730111, 2.840111, 10.191716], [2.640162, 2.931104, 18.361063], [1.449993, 1.513767, 4.34271], [1.439446, 1.560848, 12.497537], [1.472315, 1.550911, 20.715146], [4.489529, 1.4803, 3.977352], [4.475201, 1.475151, 12.197845], [4.481783, 1.427259, 20.119279], [1.470591, 4.475266, 4.196498], [1.524799, 4.524849, 12.262274], [1.684672, 4.635735, 20.70548], [4.530615, 4.446492, 3.820601], [4.560554, 4.439152, 11.962582], [4.672418, 4.355868, 20.044052], [5.771518, 5.808648, 6.111877], [5.796991, 5.773092, 14.268403], [3.281956, 3.133635, 6.121329], [3.269889, 3.159889, 14.268403], [3.56228, 2.782641, 22.353759], [-0.052878, -0.016614, -0.072975], [0.0, 0.0, 8.153373], [0.006129, -0.020093, 16.312781], [3.0, 3.0, 8.153373], [2.984226, 3.005088, 16.313835], [-0.001972, -0.032603, 4.065468], [0.0, 0.0, 12.230059], [-0.009158, 0.037786, 20.407516], [2.98397, 2.980051, 4.073403], [3.0, 3.0, 12.230059], [3.086396, 3.06626, 20.396208], [2.987302, 5.954105, 2.065253], [3.007198, 5.991173, 10.191716], [3.007733, 6.004711, 18.345452], [0.046266, 2.889339, 2.177353], [0.033604, 2.950175, 10.191716], [0.003943, 2.94208, 18.26735], [2.992519, -0.003, 6.118282], [2.992802, 0.008827, 14.268403], [5.967031, 3.034068, 6.133399], [5.966396, 3.049825, 14.268403], [6.061386, 3.183333, 22.341467], [1.270215, 1.783675, 23.926086], [1.162047, 1.843733, 32.471007], [1.170505, 1.842132, 40.971103], [4.195566, 1.168633, 24.991902], [4.162047, 1.156267, 33.634197], [4.191195, 1.184286, 42.161777], [4.24099, 1.071018, 0.104491], [1.979434, 4.95065, 24.024143], [1.837953, 4.843733, 32.471007], [1.835966, 4.842129, 40.968641], [4.863231, 4.177753, 25.105807], [4.837953, 4.156267, 33.634197], [4.824284, 4.179826, 42.152783], [4.991717, 4.148442, 0.269319], [0.800137, 0.370391, 26.661115], [0.774697, 0.35111, 35.178767], [0.803467, 0.362102, 43.690995], [2.221705, 3.377187, 26.658829], [2.225303, 3.35111, 35.178767], [2.211032, 3.362641, 43.678991], [1.188721, 1.836474, 29.391607], [1.162047, 1.843733, 37.886527], [1.19828, 1.820041, 46.451789], [4.204777, 1.208405, 28.127918], [4.162047, 1.156267, 36.723338], [4.197948, 1.16624, 45.237844], [1.818317, 4.831416, 29.401533], [1.837953, 4.843733, 37.886527], [1.858766, 4.839435, 46.429428], [4.827079, 4.190424, 28.183505], [4.837953, 4.156267, 36.723338], [4.83508, 4.178699, 45.221821], [5.391327, 5.812319, 22.35576], [5.220686, 5.658316, 30.915478], [5.225303, 5.64889, 39.431098], [5.342142, 5.67987, 47.976347], [3.782869, 2.649949, 30.914758], [3.774697, 2.64889, 39.431098], [3.762179, 2.701953, 47.881808], [0.07606, 0.000307, 24.530643], [0.0, 0.0, 33.052602], [0.013823, 0.00392, 41.563306], [2.984828, 3.029224, 24.540741], [3.0, 3.0, 33.052602], [2.99655, 3.006037, 41.559903], [3.089412, 3.026852, -0.05961], [0.009627, 0.013826, 28.78025], [0.0, 0.0, 37.304932], [0.042831, -0.00727, 45.814911], [3.005184, 3.016848, 28.782124], [3.0, 3.0, 37.304932], [2.99118, 3.005554, 45.796996], [3.112153, 5.754291, 26.593153], [3.077594, 5.731623, 35.178767], [3.11426, 5.736113, 43.69458], [5.914024, 2.747136, 26.648697], [5.922406, 2.731623, 35.178767], [5.905959, 2.732105, 43.684612], [2.966415, 0.324425, 22.472359], [2.913718, 0.272779, 30.925519], [2.922406, 0.268377, 39.431098], [2.938468, 0.288491, 47.977298], [0.088832, 3.276356, 30.917741], [0.077594, 3.268377, 39.431098], [0.077166, 3.231892, 48.010695]]}}, "run_times": ["r²SCAN relaxation of a strained layer in the DFT code, 4 runs (20 atoms): 37 to 116 s each on 16 vCPUs (AMD EPYC).", "r²SCAN bands and permittivity of a strained layer in the DFT code, 2 runs (20 atoms): 124 to 337 s each on 16 vCPUs (AMD EPYC).", "r²SCAN, HSE06, dielectric-dependent hybrid and spin–orbit levels of a strained layer in the DFT code, 2 runs (20 atoms): 204 to 386 s each on 16 vCPUs (AMD EPYC).", "r²SCAN relaxation of the superlattice (120 atoms): 291 s on 16 vCPUs (AMD EPYC)."]}